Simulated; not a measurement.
{"formula": "Rh4PtB2", "space_group": "Ima2", "property": "optical response and colour of a metal", "method": {"name": "r²SCAN", "program": "dft", "known_error": "In our tests on 21 metals, its reflectance near 633 nm missed the measured one by 4 percentage points in the median, but by 19 to 28 in copper, TiN and AuAl₂, and in an earlier test by 38 in VN."}, "notes": ["The spectrum is that of independent particles, without local fields or spin–orbit coupling. The free electrons' damping isn't calculated, but taken as 0.1 eV. The transitions between bands are smeared by 0.1 eV, and their lifetimes, which would smooth peaks and dips, are left out.", "A reflectance is a flat surface's at normal incidence, and the colour is that of its mirror reflection in daylight. They and ε are means over polarisations. The film is free-standing and has that mean ε, and the sunlight is AM1.5G. The sphere is far smaller than the wavelength, and a value for a range is a mean over photon energy.", "The lowest plasmon is taken as the first energy at which ε₁ rises through zero with an ε₂ under 2, or under 5 if that zero is sharp. The strongest peak of energy loss can lie far higher. Over 8 eV ε₁ often grazes zero, so the plasmon can be many eV wide, and another zero could have counted. Its energy hasn't been tested against measurement."], "structure": {"cell": {"a": 5.638, "b": 12.577, "c": 4.823}, "sites": [["Rh", "4b", 0.25, 0.0018, 0], ["Rh", "4b", 0.25, 0.6091, 0.0025], ["Rh", "8c", 0.015, 0.1885, -0.0008], ["Pt", "4b", 0.25, 0.1118, 0.5099], ["B", "4a", 0, 0, 0.3243], ["B", "4b", 0.25, 0.7501, 0.2519]], "relaxed_in": "r²SCAN", "starting_structure": "a calculated one from the Alexandria database"}, "values": {"unscreened_plasma_energy_of_free_electrons_eV": 3.59, "least_unscreened_plasma_energy_over_polarisations_eV": 3.1, "polarisation_of_plasmon_and_onset": "along a", "lowest_plasmon_eV": 12.36, "interband_onset_eV": null, "reflectance_percent": {"450 nm": 58, "550 nm": 62, "633 nm": 67, "650 nm": 68}, "permittivity_at_633_nm": {"ε1": -12, "ε2": 22}, "interband_ε2": {"0.5 eV": 136, "0.75 eV": 78, "1 eV": 57, "1.25 eV": 41, "1.5 eV": 32, "2 eV": 21, "3 eV": 13, "5 eV": 7.9}, "plasmonic_quality_−ε1/ε2_at_633_nm": 0.55, "colour_CIELAB": {"L*": 83, "a*": 1, "b*": 5, "C*": 5}, "sunlight_absorbed_by_an_opaque_piece_percent": 31, "daylight_through_a_10_nm_film_percent": 22, "width_of_hyperbolic_range_eV": 0.0, "absorption_of_a_small_sphere_in_water_um2_per_um3": {"400 to 700 nm": 16, "700 to 1350 nm": 3.4}, "mean_interband_ε2_from_800_to_2500_nm": 62}, "ground_state": {"method": "r²SCAN", "program": "dft", "energy_above_hull_meV_per_atom": 91, "magnetic_order": "none"}, "notes_on_the_results": {"notes": ["The free electrons' plasma energy is 3.59 eV (4.2 along a, 3.4 along b and 3.1 along c). The plasmon is given for light polarised along a, where the crystal conducts best. That polarisation's ε₁ first rises through zero at 6.14 eV, but with an ε₂ of 6.5 that is too damped to count as a plasmon. The lowest zero that is sharp, or has little loss, is the plasmon at 12.36 eV.", "For light polarised along a, the ε₂ of the transitions between bands is already over 1 at 0.3 eV, the lowest energy that is looked at, so no onset is given. A clear window, in which it stays under 1 just above the plasmon, is looked for only where the plasmon lies under 5 eV.", "At 633 nm, depending on the polarisation, it reflects 67% along a, 69% along b and 65% along c, a contrast of 4 points.", "The absorption of a small sphere of it in water has no strong, clear peak between 0.5 and 5 eV, but rises to 54 μm² per μm³ by 5 eV. The sphere's plasmon needs ε₁ near −3.5 and a small ε₂.", "From 4.05 eV to 6.38 eV, ε₁ is negative for one polarisation and positive for another, and that is the widest of several such stretches. But to count as hyperbolic it has to be larger in size than ε₂ in both, and no such range is 0.05 eV wide. Within that stretch it comes nearest at 4.68 eV, where ε is −0.97 + 7.6i along a, 0.96 + 7.4i along b and 0.19 + 8.0i along c."]}, "run_times": {"this_property": ["r²SCAN single point with independent-particle optics (14 atoms, 432 k-points, 198 bands, k·p interpolation between the k-points): 4.7 min on 4 vCPUs (AMD EPYC)."]}}